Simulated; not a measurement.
{"formula": "SrBiTaO6", "space_group": "P-31c", "property": "surface energy and band edges", "of": {"face": "(0 0 0 1)", "termination": "half a plane of Sr, with 3 O at 1.52 Å beneath it as cut"}, "method": {"name": "r²SCAN on a slab, with HSE06 for the band edges that are marked so", "program": "dft", "known_error": "In our tests on ten faces, ionisation energies were on average 0.4 eV off in HSE06 and 0.8 in r²SCAN, and up to 1.1 and 1.7 too low (MgO), and seven faces' affinities 0.3 and 0.4 eV off on average, and up to 0.9 and 1.2; the surface energy is untested."}, "notes": ["The band edges are the crystal's own, and leave out the face's states in the gap.", "The cut leaves half of one plane on each side, and a face that ends in a whole plane can have very different values.", "The cut breaks 11.6 Sr–O (2.57 Å) bonds per nm², for the two new faces together.", "The slab is bare and stoichiometric. A learned potential (PET-OMat) chose its cut and starting positions, from which r²SCAN relaxed it, with its middle held. A reconstruction may have been missed.", "The remaining notes are on the crystal's structure and ground state.", "The gap in r²SCAN is typically 20 to 30% too narrow, by our tests."], "caution": "Some of these results are doubtful; see the notes after them.", "structure": {"cell": {"a": 5.475, "c": 10.594}, "sites": [["Sr", "2b", 0, 0, 0], ["Bi", "2c", "1/3", "2/3", 0.25], ["Ta", "2d", "2/3", "1/3", 0.25], ["O", "12i", 0.0145, 0.386, 0.6438]], "relaxed_in": "r²SCAN", "starting_structure": "a calculated one from the Alexandria database", "slab": {"atoms": 72, "thickness_A": 21.2, "surface_cell": {"a": 5.48, "b": 9.48, "gamma": 90.0}}}, "values": {"surface_energy_J_per_m2": 0.73, "ionisation_energy_eV": 5.68, "electron_affinity_eV": 3.53, "ionisation_energy_hse06_eV": 6.41, "electron_affinity_hse06_eV": 3.31, "gap_at_face_eV": 2.02, "filled_surface_states_above_valence_top_eV": 0.14, "tensile_surface_stress_averaged_over_directions_N_per_m": -1.2, "outer_atoms_move_out_from_slab_middle_A": {"Sr": -0.55}}, "ground_state": {"method": "r²SCAN", "program": "dft", "energy_above_hull_meV_per_atom": 80, "magnetic_order": "none"}, "notes_on_the_results": {"notes": ["The surface stress isn't converged with thickness: a thinner slab gives -0.9 N/m.", "The values leave out spin–orbit coupling, which takes the crystal's gap from 2.15 to 2.18 eV, and can move both band edges."]}, "run_times": {"this_property": ["The learned potential PET-OMat, first guess at the structure, which DFT may not use (18 atoms): 11 s on 4 vCPUs (AMD EPYC).", "The learned potential PET-OMat, screening and relaxations of candidate slabs, 3 runs (at most 128 atoms): from 89 s (1 face) to 10 min (13 faces) on 16 vCPUs (AMD EPYC), summing to 14 min.", "r²SCAN relaxation in a fixed cell, 7 runs (cell with vacuum): from 35 s (36 atoms, 6 k-points, 9 steps) to 2.6 min (90 atoms, 28 k-points, 6 steps) on 16 vCPUs (Intel Xeon), summing to 8.5 min.", "r²SCAN single point, 11 runs: from 14 s (36 atoms, 6 k-points, cell with vacuum) to 3.5 min (90 atoms, 60 k-points, cell with vacuum) on 16 vCPUs (Intel Xeon), summing to 11 min.", "r²SCAN single point (18 atoms, 56 k-points): 34 s on 4 vCPUs (Intel Xeon).", "r²SCAN single point with band energies, 2 runs (bands at 22 k-points, cell with vacuum): 2.2 min (72 atoms, 12 k-points) and 2.7 min (90 atoms, 8 k-points) on 16 vCPUs (Intel Xeon).", "r²SCAN single point with band energies, 2 runs (18 atoms, bands at 1 k-point): 19 s (32 k-points) and 20 s (48 k-points) on 4 vCPUs (Intel Xeon).", "HSE06 single point with band energies (18 atoms, 48 k-points, bands at 1 k-point): 41 s on 16 vCPUs (Intel Xeon).", "HSE06 single point, 3 runs (cell with vacuum): from 98 s (36 atoms, 6 k-points) to 4.3 min (54 atoms, 8 k-points) on 16 vCPUs (Intel Xeon), summing to 8.0 min.", "Together these used 12 vCPU-hours.", "These runs were for 3 cuts of its faces together."]}}